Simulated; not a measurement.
{"formula": "YAg", "space_group": "Pm-3m", "property": "plasma frequency and Fermi velocity", "method": {"name": "r²SCAN", "program": "The DFT code and BoltzTraP2 26.3.1", "known_error": "In our tests on 28 metals, its plasma frequencies missed the measured ones by 13% in the median and were mostly too high, most of all in the magnets Fe and FeSn, at 1.7 and 2.6 times the measured."}, "notes": ["BoltzTraP2 interpolated the bands from 168 irreducible k-points. The sums over the Fermi surface are at 300 K, without spin–orbit coupling. The plasma frequency is Drude's, unscreened. All electrons are taken to have one mean free path λ, which isn't calculated. Correlations that make electrons heavier are left out."], "caution": "The crystal's structure or ground state is in some doubt; see the notes after the results.", "values": {"plasma_frequency_eV": 5.14, "rms_fermi_velocity_1e5_m_per_s": 6.58, "resistivity_times_mean_free_path_1e-16_ohm_m2": 12.5}, "structure": {"cell": {"a": 3.625}, "sites": [["Y", "1a", 0, 0, 0], ["Ag", "1b", 0.5, 0.5, 0.5]], "relaxed_in": "r²SCAN", "starting_structure": "a calculated one from the Alexandria database"}, "ground_state": {"method": "r²SCAN", "program": "dft", "energy_above_hull_meV_per_atom": 0, "magnetic_order": "none"}, "notes_on_the_results": {"notes": ["On their own k-mesh, these sums have 0.55 states per eV and atom at the Fermi level.", "The remaining notes are on the crystal's structure and ground state.", "The crystal's relaxation began in space group P2_1/m with 4 atoms in the primitive cell, and ended within 0.03 Å of the higher symmetry of space group Pm-3m.", "Learned potentials relaxed some other structures of this formula and put them higher, and DFT didn't calculate them, so one may still be lower."]}, "run_times": {"this_property": ["r²SCAN single point with band energies, 3 runs (2 atoms, 11×11×11 k-mesh): from 6 s (bands at 168 k-points) to 8 s (bands at 320 k-points) on 4 vCPUs (Intel Xeon), summing to 22 s.", "BoltzTraP2, band interpolation and Boltzmann transport, 2 runs (2 atoms, 2 bands): 8 s (70 irreducible k-points) and 11 s (168 irreducible k-points) on 4 vCPUs (Intel Xeon).", "Together these used 2.7 vCPU-minutes."]}}